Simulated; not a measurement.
{"material": "amorphous SiO₂/largely crystalline HfO₂ with an oxide layer of 75% Ho and 25% Ge", "family": "dipole layers between amorphous silica and largely crystalline hafnia", "design": {"dopant": "Ho", "codopant": "Ge", "share": 25}, "added_cations_1e14_per_cm2": {"Ge": 1.81, "Ho": 5.44}, "method": "Learned potentials made this structure. NEP89 quenched the two films, and PET-MAD relaxed them, and then, with every mass set to 25 u, melted the middle of the stack at 5000 K, held it at 3200 K for 4.5 ps, cooled it to 1400 K in 9 ps and then to 100 K, and relaxed it. r²SCAN in our DFT code at 500 eV (PAW, Γ point, dipole correction) then relaxed it for up to 12 steps, towards 0.12 eV/Å. Atoms tagged 0 stayed where the potentials put them, and those tagged 2 moved as one body. The undoped stacks' and crystalline oxides' values were calculated beforehand in our DFT code, with the same PAW files. A threshold shift is the vacuum step of a blank, which is the same stack with a layer of HfO₂, less this stack's. The learned potential is poor for open 4f shells, so it melted Y in place of Ho, and only the DFT relaxation tells the two apart. There Ho is trivalent, with its 4f electrons held in the core, so their levels are left out of the gap.", "check_against_measurements": "This method missed its check: for six elements, differences between mean shifts were 0.32 V off, where 0.25 was allowed and predicting no change gives 0.44. That supports a large change's direction, and not its size. The other quantities are unchecked. No measured shift was compared for Ge. No measured shift was compared for Ho.", "limits": "There is no silicon channel, gate metal or fixed charge, and the layer was put at the interface by hand. The potentials have no explicit long-range electrostatics. PET-MAD's energies favour large dipoles more than r²SCAN's do, so it probably exaggerates differences between layers. The slab's free faces can set its gap. The melt's height is fixed by an assumed volume for each oxide, which the added thickness mostly repeats.", "note": "This is one small glass. Its step scatters from glass to glass by 0.6 to 1.2 V, depending on the layer, so only the mean of many is a prediction. A state's shares are as our DFT code divides it among the atoms, and another division would give other shares.", "caution": "Some of these results are doubtful; see the notes after them.", "zero_of_the_shifts": "The blank only adds HfO₂ to HfO₂, which should shift nothing, yet its vacuum step lies 0.26 ± 0.05 V from that of the stack with no layer, for an unknown cause. So the zero of these shifts is unsure by about that much, and those from the blank were mostly more negative than the measured ones.", "threshold_shift_of_all_cells_V": {"mean": -0.332, "standard_error": 0.077, "cells": 127, "mean_from_the_stack_with_no_layer": -0.067}, "r2SCAN": {"vacuum_step_hafnia_less_silica_eV": -1.68, "slab_gap_eV": 3.447, "highest_filled_state_shares": {"O": 0.95, "Si": 0.01, "Hf": 0.01, "Ho": 0.01, "Ge": 0.01}, "lowest_empty_state_shares": {"O": 0.41, "Si": 0.0, "Hf": 0.59, "Ho": 0.0, "Ge": 0.0}, "threshold_shift_V": 0.005, "largest_force_left_eV_per_angstrom": 0.195, "dopants": {"Ge": {"effective_coordination_number": 3.88, "oxygen_bond_angstrom": 1.752, "share_of_its_oxygens_on_Si": 0.38, "share_of_its_oxygens_on_Hf": 0.5}, "Ho": {"effective_coordination_number": 5.7, "oxygen_bond_angstrom": 2.265, "share_of_its_oxygens_on_Si": 0.31, "share_of_its_oxygens_on_Hf": 0.72}}, "Si_O_Si_bridges": 43, "oxygens_on_one_Si": 10, "O_O_bonds": 0}, "structure_from_the_learned_potentials": {"cell_angstrom": [10.5, 10.5, 29.0], "elements": "O O O Si O O O Si Si Si O O O O Si O O O O O O O O O O Si Si O O O Si Si O Si O O Si O O O Si Si Si O Si O O Si O O O O O O O O Si O Si O O Si Si O Si O Si Si O Si O O O Hf O O Hf O O Hf O O O Hf O O Hf Hf Hf O O Hf Hf O O O Hf Hf O O O O O O O Hf O Hf Hf Hf O O O O O O O Hf O O Hf O O Hf O Hf O O O Hf Hf O Hf O O O O O O O O Hf Hf O O O O Ho O Ho O Ge O O Ho O O O O Ho Ho Ho O Ge O", "tags": "100111011010110110000010100110101110001000001010011100100010110000110111221221111112122221112211212222122111121212221111221121111111212112222121111111111111111111111", "positions_angstrom": [[8.852, 6.823, 11.253], [8.244, 7.063, 5.04], [1.873, 1.411, 6.859], [0.245, 1.554, 14.97], [3.058, 5.208, 12.317], [2.479, 6.399, 10.021], [1.326, 9.439, 7.128], [7.329, 6.33, 10.954], [9.666, 2.577, 9.475], [7.905, 9.722, 8.335], [9.117, 0.149, 11.537], [9.821, 8.393, 6.318], [9.522, 5.51, 13.412], [1.201, 5.827, 16.229], [4.308, 3.884, 6.248], [1.525, 10.472, 11.79], [5.188, 3.282, 10.351], [9.495, 9.501, 8.665], [7.973, 9.884, 5.124], [5.726, 4.216, 5.525], [7.394, 2.097, 5.392], [3.8, 10.243, 7.353], [8.247, 1.898, 9.834], [7.485, 3.846, 7.441], [7.383, 5.819, 9.37], [7.238, 3.66, 5.828], [0.405, 1.994, 6.608], [0.185, 2.054, 10.674], [6.98, 5.16, 12.068], [1.698, 5.361, 7.595], [5.238, 8.367, 12.373], [2.68, 9.256, 7.976], [2.649, 3.892, 9.993], [3.008, 10.419, 10.953], [6.477, 1.182, 11.558], [7.784, 0.582, 7.454], [1.443, 4.853, 6.064], [3.001, 4.612, 5.554], [3.823, 1.258, 11.284], [8.394, 4.509, 5.05], [8.338, 4.94, 8.299], [3.43, 1.327, 7.248], [1.965, 6.646, 8.534], [0.536, 7.417, 8.591], [10.153, 6.268, 12.11], [4.382, 4.26, 7.852], [9.377, 4.163, 9.301], [0.031, 8.687, 7.72], [7.431, 8.528, 7.296], [2.554, 9.848, 9.512], [3.917, 9.226, 11.666], [6.226, 9.306, 13.254], [0.649, 3.451, 5.971], [0.347, 5.81, 5.261], [7.209, 9.946, 9.769], [4.195, 2.248, 6.161], [9.213, 5.822, 5.576], [9.158, 5.789, 7.203], [5.18, 2.176, 11.567], [9.852, 1.128, 5.728], [4.27, 7.511, 13.363], [0.058, 0.891, 11.835], [8.248, 0.815, 5.9], [3.086, 7.684, 7.915], [8.273, 8.459, 5.881], [10.147, 2.132, 8.004], [2.189, 5.117, 11.007], [4.005, 3.419, 9.232], [3.798, 1.894, 8.72], [7.765, 0.655, 10.747], [0.577, 5.173, 11.297], [6.142, 7.482, 11.3], [9.177, 0.978, 21.685], [5.253, 9.814, 22.385], [6.395, 8.954, 16.208], [3.979, 2.672, 23.583], [5.452, 6.135, 22.073], [9.009, 9.881, 19.493], [9.504, 7.838, 21.222], [2.163, 4.096, 19.756], [6.805, 1.091, 15.159], [3.696, 3.856, 14.941], [7.815, 3.27, 14.166], [2.873, 7.697, 23.329], [1.116, 9.658, 20.086], [1.085, 4.348, 21.89], [5.346, 2.601, 22.043], [7.807, 0.935, 23.221], [0.415, 6.344, 21.873], [6.117, 0.503, 18.157], [6.764, 7.322, 18.086], [7.322, 0.751, 19.61], [2.633, 4.35, 23.192], [3.434, 9.652, 23.778], [8.907, 3.723, 21.373], [7.158, 6.79, 21.058], [0.014, 2.546, 22.15], [7.847, 4.076, 19.566], [6.052, 8.083, 22.874], [6.901, 5.922, 23.57], [3.839, 4.255, 21.547], [6.367, 4.32, 21.666], [4.688, 6.141, 15.985], [8.767, 9.456, 23.183], [1.178, 8.292, 22.42], [5.082, 2.361, 15.016], [3.997, 1.934, 16.769], [2.439, 0.767, 19.777], [4.947, 3.082, 18.244], [8.028, 7.556, 22.744], [1.508, 7.964, 18.14], [9.175, 2.604, 23.702], [3.384, 4.391, 18.101], [1.502, 2.68, 23.755], [1.603, 6.106, 23.634], [1.157, 0.689, 22.214], [6.6, 9.239, 20.063], [8.173, 7.78, 19.45], [1.119, 2.356, 20.339], [3.529, 2.43, 19.568], [10.264, 9.785, 21.621], [3.906, 7.725, 21.671], [3.817, 9.765, 19.659], [10.145, 5.839, 17.562], [6.19, 10.492, 23.96], [5.469, 8.979, 18.184], [3.938, 9.237, 16.965], [6.169, 2.554, 19.956], [6.202, 4.749, 18.608], [2.674, 8.026, 19.746], [2.926, 0.19, 16.159], [6.854, 5.809, 14.669], [7.939, 4.248, 23.068], [4.128, 7.34, 18.672], [6.47, 0.873, 21.656], [1.803, 6.21, 20.376], [6.102, 3.485, 16.433], [6.7, 2.687, 23.551], [9.331, 5.981, 23.08], [3.856, 0.875, 21.707], [4.058, 5.963, 23.592], [6.449, 5.733, 16.736], [2.732, 1.071, 23.353], [1.818, 0.569, 17.88], [1.855, 1.549, 15.088], [10.45, 1.35, 13.364], [9.923, 0.562, 15.979], [2.923, 7.258, 16.63], [0.738, 4.318, 18.401], [0.019, 9.655, 17.806], [10.396, 3.045, 15.533], [7.918, 4.874, 13.625], [0.573, 7.487, 12.57], [9.034, 5.761, 19.447], [4.686, 5.321, 13.704], [1.98, 9.032, 15.285], [8.504, 4.903, 16.908], [5.117, 2.899, 12.998], [8.356, 2.382, 18.623], [2.2, 8.524, 13.236], [8.296, 2.587, 16.199], [1.99, 3.746, 16.279], [9.422, 7.745, 17.801], [6.062, 10.011, 14.906], [4.423, 0.326, 14.683]]}, "structure_after_r2SCAN": {"cell_angstrom": [10.5, 10.5, 29.0], "elements": "O O O Si O O O Si Si Si O O O O Si O O O O O O O O O O Si Si O O O Si Si O Si O O Si O O O Si Si Si O Si O O Si O O O O O O O O Si O Si O O Si Si O Si O Si Si O Si O O O Hf O O Hf O O Hf O O O Hf O O Hf Hf Hf O O Hf Hf O O O Hf Hf O O O O O O O Hf O Hf Hf Hf O O O O O O O Hf O O Hf O O Hf O Hf O O O Hf Hf O Hf O O O O O O O O Hf Hf O O O O Ho O Ho O Ge O O Ho O O O O Ho Ho Ho O Ge O", "tags": "100111011010110110000010100110101110001000001010011100100010110000110111221221111112122221112211212222122111121212221111221121111111212112222121111111111111111111111", "positions_angstrom": [[8.824, 6.669, 11.042], [8.244, 7.063, 5.04], [1.873, 1.411, 6.859], [0.244, 1.2, 14.812], [2.87, 5.516, 12.415], [2.479, 6.398, 10.025], [1.326, 9.439, 7.128], [7.289, 6.229, 10.812], [9.665, 2.556, 9.475], [7.905, 9.722, 8.335], [9.205, -0.004, 11.391], [9.821, 8.393, 6.318], [9.488, 5.429, 13.241], [1.214, 5.36, 15.914], [4.308, 3.884, 6.248], [1.579, 10.418, 11.725], [5.354, 3.151, 10.239], [9.495, 9.501, 8.665], [7.973, 9.884, 5.124], [5.726, 4.216, 5.525], [7.394, 2.097, 5.392], [3.8, 10.243, 7.353], [8.264, 1.85, 9.84], [7.485, 3.846, 7.441], [7.282, 5.762, 9.244], [7.238, 3.66, 5.828], [0.405, 1.994, 6.608], [0.218, 2.001, 10.622], [6.93, 5.075, 11.94], [1.698, 5.361, 7.595], [5.357, 8.228, 12.209], [2.68, 9.256, 7.976], [2.867, 3.912, 10.168], [3.057, 10.317, 10.966], [6.578, 1.082, 11.589], [7.784, 0.582, 7.454], [1.443, 4.853, 6.064], [3.001, 4.612, 5.554], [3.95, 1.122, 11.233], [8.394, 4.509, 5.05], [8.338, 4.94, 8.299], [3.43, 1.327, 7.248], [1.965, 6.646, 8.534], [0.536, 7.417, 8.591], [10.102, 6.167, 11.926], [4.382, 4.26, 7.852], [9.344, 4.146, 9.317], [0.031, 8.687, 7.72], [7.431, 8.528, 7.296], [2.588, 9.798, 9.512], [3.956, 9.059, 11.609], [6.414, 9.144, 13.015], [0.649, 3.451, 5.971], [0.347, 5.81, 5.261], [7.186, 9.912, 9.75], [4.195, 2.248, 6.161], [9.213, 5.822, 5.576], [9.158, 5.789, 7.203], [5.295, 2.057, 11.459], [9.852, 1.128, 5.728], [4.573, 7.273, 13.231], [0.118, 0.774, 11.725], [8.248, 0.815, 5.9], [3.086, 7.684, 7.915], [8.273, 8.459, 5.881], [10.147, 2.132, 8.004], [2.182, 5.131, 11.021], [4.1, 3.395, 9.23], [3.798, 1.894, 8.72], [7.833, 0.569, 10.727], [0.572, 5.043, 11.182], [6.155, 7.404, 11.042], [9.054, 0.486, 21.29], [5.131, 9.322, 21.991], [6.385, 8.661, 15.967], [3.857, 2.18, 23.188], [5.33, 5.643, 21.678], [9.0, 9.407, 19.149], [9.391, 7.388, 20.874], [2.172, 3.596, 19.46], [6.819, 0.834, 14.921], [3.64, 3.53, 14.676], [8.013, 3.019, 13.877], [2.75, 7.205, 22.935], [1.068, 9.147, 19.692], [0.962, 3.856, 21.495], [5.224, 2.109, 21.648], [7.684, 0.443, 22.826], [0.293, 5.852, 21.478], [5.966, 0.129, 17.895], [6.678, 6.891, 17.787], [7.288, 0.326, 19.271], [2.51, 3.858, 22.798], [3.311, 9.16, 23.383], [8.805, 3.224, 20.962], [7.058, 6.303, 20.656], [-0.108, 2.054, 21.755], [7.966, 3.669, 19.061], [5.93, 7.591, 22.48], [6.779, 5.43, 23.176], [3.717, 3.763, 21.152], [6.245, 3.828, 21.271], [4.651, 5.745, 15.719], [8.644, 8.964, 22.788], [1.056, 7.8, 22.025], [4.999, 2.035, 14.779], [3.937, 1.525, 16.465], [2.394, 0.265, 19.415], [4.97, 2.562, 17.972], [7.905, 7.064, 22.35], [1.344, 7.32, 17.809], [9.053, 2.112, 23.308], [3.406, 3.897, 17.84], [1.379, 2.188, 23.36], [1.481, 5.614, 23.239], [1.034, 0.197, 21.82], [6.6, 8.794, 19.7], [8.139, 7.343, 19.105], [1.1, 1.857, 19.968], [3.55, 1.896, 19.258], [10.142, 9.293, 21.227], [3.784, 7.233, 21.277], [3.782, 9.248, 19.356], [10.254, 5.483, 17.31], [6.068, 10.0, 23.566], [5.392, 8.562, 17.891], [3.871, 8.801, 16.674], [6.236, 2.108, 19.607], [6.174, 4.289, 18.358], [2.587, 7.523, 19.406], [2.906, -0.284, 15.767], [6.898, 5.447, 14.553], [7.816, 3.756, 22.673], [4.032, 6.874, 18.303], [6.348, 0.381, 21.262], [1.804, 5.716, 20.088], [6.077, 3.106, 16.147], [6.578, 2.195, 23.156], [9.209, 5.489, 22.686], [3.734, 0.383, 21.312], [3.935, 5.471, 23.197], [6.378, 5.308, 16.54], [2.61, 0.579, 22.959], [1.819, 0.027, 17.516], [1.856, 1.186, 14.841], [10.383, 1.23, 13.23], [9.945, 0.114, 15.722], [2.872, 6.838, 16.301], [0.762, 3.902, 18.109], [-0.022, 9.18, 17.488], [10.412, 2.64, 15.496], [7.953, 4.637, 13.409], [0.471, 7.436, 12.282], [9.217, 5.384, 19.256], [4.748, 5.071, 13.583], [2.087, 8.527, 14.873], [8.482, 4.411, 16.939], [5.192, 2.85, 12.846], [8.359, 1.866, 18.226], [2.388, 7.843, 12.886], [8.284, 2.237, 15.912], [2.019, 3.305, 16.077], [9.301, 7.313, 17.415], [6.136, 9.744, 14.675], [4.468, -0.023, 14.393]]}, "notes_on_the_results": {"known_limit": "Where our DFT code holds a lanthanide's 4f shell in the core, it uses pslibrary's PAW files with an added f projector. That projector was set by agreement with VASP, so a repeat in VASP isn't wholly independent. "}, "run_times": ["melt and quench of 2 cells with the learned potential PET-MAD, 64 runs (165 atoms): 2,125 to 6,753 s each on 4 vCPUs (AMD EPYC, Intel Xeon).", "r²SCAN relaxation in our DFT code, 128 runs (165 atoms): 125 to 867 s each on 16 vCPUs (AMD EPYC, Intel Xeon).", "HSE06 single point in our DFT code, 4 runs (165 atoms): 452 to 1,089 s each on 16 vCPUs (AMD EPYC, Intel Xeon)."]}